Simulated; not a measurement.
{"formula": "Mg6SiO8", "space_group": "Fm-3m", "property": "dielectric response", "method": {"name": "r²SCAN perturbation theory, at 0 K", "program": "dft", "known_error": "In our tests against measurements, in r²SCAN, electronic permittivities of main-group and closed-shell compounds were typically 4% too high (65 crystals), and static ones under 20 were 4% off (85, mostly measured at room temperature)."}, "notes": ["The indices and the reflectance, at normal incidence, hold well below the gap and above the vibrations, and the polarisability is by Clausius and Mossotti's relation.", "Tensors have x along a and y in the plane of a and b, and a Born tensor is that of the atom at its site's listed position, with a row for each direction of the field. An element's sites are numbered in the structure's order.", "The listed frequencies are harmonic, at Γ and transverse, with each degenerate set given once. Stability away from Γ wasn't calculated.", "The remaining notes are on the crystal's structure and ground state.", "The gap in r²SCAN is typically 20 to 30% too narrow, by our tests."], "structure": {"cell": {"a": 8.307}, "sites": [["Mg", "24d", 0, 0.25, 0.25], ["Si", "4a", 0, 0, 0], ["O", "8c", 0.25, 0.25, 0.25], ["O", "24e", 0.2188, 0, 0]], "relaxed_in": "r²SCAN", "starting_structure": "a calculated one from the Alexandria database"}, "values": {"static_permittivity": 8.27, "electronic_permittivity": 2.87, "ionic_permittivity": 5.4, "refractive_index": 1.69, "principal_refractive_indices": [1.695, 1.695, 1.695], "birefringence": 0.0, "reflectance_below_the_gap": 0.066, "electronic_polarisability_Å3_per_formula_unit": 13.1, "static_permittivity_tensor": [[8.27, 0, 0], [0, 8.27, 0], [0, 0, 8.27]], "electronic_permittivity_tensor": [[2.87, 0, 0], [0, 2.87, 0], [0, 0, 2.87]], "born_charges_e": [{"site": "Mg", "mean": 1.97, "tensor": [[2.0, 0, 0], [0, 1.95, 0.39], [0, 0.39, 1.95]]}, {"site": "Si", "mean": 3.34}, {"site": "O1", "mean": -1.91}, {"site": "O2", "mean": -1.89, "tensor": [[-2.03, 0, 0], [0, -1.82, 0], [0, 0, -1.82]]}], "infrared_active_frequencies_cm-1": [311, 396, 432, 486, 613, 664], "permittivity_that_each_adds": [0.36, 0.96, 3.13, 0.46, 0.07, 0.42], "other_optical_frequencies_cm-1": [221, 308, 312, 379, 415, 424, 498, 578, 632, 659], "highest_polar_longitudinal_frequency_cm-1": 806}, "ground_state": {"method": "r²SCAN", "program": "dft", "energy_above_hull_meV_per_atom": 45, "magnetic_order": "none"}, "notes_on_the_results": {"notes": ["Of the 5.40 that the ions add to the mean permittivity, 3.13 comes from the vibration at 432 cm⁻¹ (kinetic energy 69% Mg and 31% O), 0.96 from that at 396 cm⁻¹ (80% Mg and 16% O) and 0.46 from that at 486 cm⁻¹ (78% O and 22% Mg). The lowest vibration that adds 0.1 or more is at 311 cm⁻¹ (52% Mg, 31% Si and 18% O), and adds 0.36. The polar vibrations' mean frequency, weighted by what each adds and taken over inverse squares, is 426 cm⁻¹.", "The lowest optical vibration's kinetic energy is 97% Mg, and the highest one's 48% Si, 29% O and 23% Mg.", "The structure's symmetry forbids piezoelectricity."]}, "run_times": {"this_property": ["r²SCAN DFPT Γ-point phonons, permittivity and Born charges with their ground state (15 atoms, 4×4×4 k-mesh, 4×4×4 k-mesh for the density and further k-points of its own for the field's response): 17 s on 16 vCPUs (AMD EPYC)."]}}